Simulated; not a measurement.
{"formula": "Mg3SeS2", "space_group": "Immm", "property": "point defect", "of": {"defect": "F on S's site"}, "method": {"name": "HSE06 supercell at one k-point, with the atoms held where r²SCAN left them after a search in PBEsol, and corrected for its size", "program": "VASP 6.6.1, with our DFT code for the band gap and the permittivities, and pydefect 0.10.1 for the correction", "known_error": "Twenty donors' levels were 0.13 eV from measured ones on average, but the eight deeper than 0.1 eV were 0.3 off and the worst 1.2."}, "notes": ["Charges from +1 to −1 were calculated, in a supercell of 54 atoms whose images lie 11.2 Å apart. There, at one mean-value k-point, away from Γ, VASP relaxed twelve defect structures with PBEsol, and then, with r²SCAN, the best at each charge that the defect held. A relaxation stops, often at its first step in the second functional, once it is predicted to gain under 4 meV more in the first or 8 meV in the second, and that gain is counted. One that runs out of steps may have up to 50 meV left. The size correction (after Kumagai and Oba) uses a static permittivity of 15.5 to 17.0 by axis.", "Only the nearest neighbours are listed, so longer bonds may be left out.", "The remaining notes are on the crystal's structure and ground state.", "The gap in r²SCAN is typically 20 to 30% too narrow, by our tests."], "caution": "Some of these results are doubtful; see the notes after them.", "values": {"host_band_gap_eV": 3.22, "stable_charges": [1, 0], "further_charges_may_be_stable": true, "transition_levels": [{"charges": "+1/0", "above_valence_band_eV": null, "below_conduction_band_eV": null}]}, "structure": {"cell": {"a": 3.74, "b": 5.302, "c": 11.236}, "sites": [["Mg", "2a", 0, 0, 0], ["Mg", "4i", 0, 0, 0.3254], ["Se", "2d", 0.5, 0, 0.5], ["S", "4j", 0.5, 0, 0.1665]], "relaxed_in": "r²SCAN", "starting_structure": "a calculated one from the Alexandria database"}, "ground_state": {"method": "r²SCAN", "program": "our DFT code", "energy_above_hull_meV_per_atom": 15, "magnetic_order": "none"}, "notes_on_the_results": {"notes": ["VASP then ran HSE06 on three of the defect's structures and on the perfect cell, with the atoms held. Those are the states that were stable in r²SCAN or might become so, and the hybrid hasn't tested any other charge. The valence-band top is the perfect cell's highest level, moved by r²SCAN's step from its k-point to the true top, and the gap of 3.2 eV is HSE06's by our DFT code.", "As the Fermi level rises through the gap, the defect's charge goes from +1 to 0. (+1/0) isn't settled: at a charge of 0, the search for a trapped electron found only one that has at most a quarter of its orbital on any one atom, and whose depth this method can't give. It isn't known whether the defect can turn negative.", "Counting from the valence-band top, the study from r²SCAN's energies, in the same gap, has (+1/0) not settled.", "At a charge of +1, it has 3 Mg at 2.12 to 2.19 Å, where S had 6 Mg at 2.59 to 2.65 Å (of which 3 Mg are now 3.39 to 3.42 Å away), and lies 0.8 Å off the site.", "These further numbers aren't settled. By HSE06's own states, at +1, 0 and −1, (+1/0) lies 0.03 eV inside the conduction band.", "HSE06 often makes so wide a gap too narrow, by a few tenths of an eV or, in the widest, by over 2 eV, so levels may lie further from one edge or both than is given, and one just inside the true gap may be missed."]}, "run_times": {"this_property": ["Our DFT code, r²SCAN single point (6 atoms, 72 k-points): 7 s on 4 vCPUs (AMD EPYC).", "Our DFT code, HSE06 single point with band energies (6 atoms, 72 k-points, bands at 1 k-point): 22 s on 16 vCPUs (AMD EPYC).", "Our DFT code, r²SCAN single point with band energies (6 atoms, 243 k-points, bands at 4 k-points): 10 s on 4 vCPUs (AMD EPYC).", "Our DFT code, r²SCAN DFPT Γ-point phonons, permittivity and Born charges with their ground state (6 atoms, 135 k-points, further k-points of its own for the field's response): 13 s on 16 vCPUs (AMD EPYC).", "pydefect, finite-size charge corrections, 20 runs: 2 to 3 s each on 4 vCPUs, summing to 46 s.", "Its runs, timed or not, include those on the perfect crystal, and the semilocal search for the defect's structures."]}}